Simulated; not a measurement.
{"formula": "C9H8O4S", "space_group": "P-1", "property": "point defect", "of": {"defect": "C vacancy", "site_is_one_of": [["C", "2i", 0.0872, 0.4215, 0.276], ["C", "2i", 0.0892, 0.2974, 0.7901], ["C", "2i", 0.0874, 0.7147, 0.2957], ["C", "2i", 0.0865, 0.4475, 0.8001], ["C", "2i", 0.2469, 0.9794, 0.8264], ["C", "2i", 0.2593, 0.4361, 0.3607], ["C", "2i", 0.2587, 0.584, 0.369], ["C", "2i", 0.2612, 0.4692, 0.8898], ["C", "2i", 0.3555, 0.9956, 0.6797]]}, "method": {"name": "HSE06 supercell at one k-point, with the atoms held where r²SCAN+rVV10 left them after a search in PBEsol, and corrected for its size", "program": "VASP 6.6.1, with our DFT code for the band gap and the permittivities, and pydefect 0.10.1 for the correction"}, "notes": ["Only the nearest neighbours are listed, so longer bonds may be left out.", "The remaining notes are on the crystal's structure and ground state.", "In a crystal of molecules, the gap in r²SCAN+rVV10 was typically 35 to 45% narrower than by G₀W₀ in our tests."], "caution": "Some of these results are doubtful; see the notes after them.", "values": {"host_band_gap_eV": 3.33, "stable_charges": null, "transition_levels": [{"charges": "0/-2", "above_valence_band_eV": null, "below_conduction_band_eV": null}]}, "structure": {"cell": {"a": 4.93, "b": 9.193, "c": 10.487, "alpha": 69.69, "beta": 80.23, "gamma": 78.25}, "sites": [["C", "2i", 0.0872, 0.4215, 0.276], ["C", "2i", 0.0892, 0.2974, 0.7901], ["C", "2i", 0.0874, 0.7147, 0.2957], ["C", "2i", 0.0865, 0.4475, 0.8001], ["C", "2i", 0.2469, 0.9794, 0.8264], ["C", "2i", 0.2593, 0.4361, 0.3607], ["C", "2i", 0.2587, 0.584, 0.369], ["C", "2i", 0.2612, 0.4692, 0.8898], ["C", "2i", 0.3555, 0.9956, 0.6797], ["H", "2i", 0.0314, 0.9586, 0.8485], ["H", "2i", 0.0823, 0.3081, 0.2672], ["H", "2i", 0.102, 0.8265, 0.3043], ["H", "2i", 0.3718, 0.8754, 0.8904], ["H", "2i", 0.3023, 0.9407, 0.5266], ["H", "2i", 0.3931, 0.3339, 0.4188], ["H", "2i", 0.3944, 0.6006, 0.4322], ["H", "2i", 0.3697, 0.6166, 0.9539], ["O", "2i", 0.2136, 0.933, 0.6228], ["O", "2i", 0.2356, 0.6136, 0.8922], ["O", "2i", 0.4204, 0.3594, 0.9597], ["O", "2i", 0.4394, 0.9419, 0.3789], ["S", "2i", 0.307, 0.1321, 0.884]], "relaxed_in": "r²SCAN+rVV10", "starting_structure": "a measured one from the Crystallography Open Database"}, "ground_state": {"method": "r²SCAN+rVV10", "program": "our DFT code", "energy_above_hull_meV_per_atom": 179, "magnetic_order": "none"}, "notes_on_the_results": {"notes": ["Charges from +2 to −2 were calculated, in a supercell of 88 atoms whose images lie 9.5 Å apart. There, at one mean-value k-point, away from Γ, VASP relaxed 16 defect structures with PBEsol, and then, with r²SCAN+rVV10, the best at each charge that the defect held. A relaxation stops, often at its first step in the second functional, once it is predicted to gain under 4 meV more in the first or 8 meV in the second, and that gain is counted. One that runs out of steps may have up to 50 meV left. The size correction (after Kumagai and Oba) uses a static permittivity of 2.8 to 4.5 by axis. Of the nine sites that C has, only three were calculated.", "VASP then ran HSE06 on two of the defect's structures and on the perfect cell, with the atoms held. Those are the states that were stable in r²SCAN or might become so, and the hybrid hasn't tested any other charge. The valence-band top is the perfect cell's highest level, moved by r²SCAN's step from its k-point to the true top, and the gap of 3.3 eV is HSE06's by our DFT code.", "As the Fermi level rises through the gap, the defect's charge seems to go from 0 to −2. (0/−2) isn't settled: at a charge of −1, no state was found that holds its hole, but with a calculated band mass of 2.4 free-electron masses that would be bound too tightly for a hydrogen-like model. Whatever that state's energy, the charges 0 and −2 cross 1.14 eV above the valence-band top and 2.19 eV below the conduction-band bottom. The charge of 0 may not be stable at all, since the state at a charge of −1 may lie lower. No positive state was found to be stable in the gap.", "Counting from the valence-band top, the study from r²SCAN+rVV10's energies, in the same gap, has (0/−2) unsettled at 1.06 eV.", "At a charge of 0, one O atom nearby moves 1.2 Å, into the empty site, and then has 1 C at 1.44 Å and 1 O at 1.48 Å. At a charge of −2, one H atom nearby moves 1.4 Å towards the site, and then has 1 C at 1.09 Å, while 2 other H atoms move 1.1 to 1.2 Å towards the site, and 4 atoms have between them formed 1 H–O bond of 0.99 Å and 1 C–O bond of 1.40 Å.", "It didn't settle on every site, so a lower one may have been missed.", "The study in r²SCAN has these doubts, which the hybrid hasn't tested. A separate search, for the crystal's doping limits, found this defect lower, with a formation energy at the valence-band top of 3.74 eV at a charge of −1, though perhaps on another site. So a stable charge or a level may be missing or wrong here.", "HSE06 often makes so wide a gap too narrow, by a few tenths of an eV or, in the widest, by over 2 eV, so levels may lie further from one edge or both than is given, and one just inside the true gap may be missed.", "The remaining notes are on the crystal's structure and ground state.", "Its volume ends 7% smaller than in the measured structure from which it began. The calculation leaves out thermal and zero-point expansion."], "on_the_method": {"known_error": "This sort of defect wasn't checked systematically, but donors' levels deeper than 0.1 eV were 0.3 eV from measured ones on average, and anion vacancies' 0.5 eV."}}, "run_times": {"this_property": ["Our DFT code, r²SCAN single point, 2 runs (44 atoms): 6 s (24 k-points) and 16 s (96 k-points) on 16 vCPUs (AMD EPYC).", "Our DFT code, r²SCAN single point with band energies, 4 runs (44 atoms): from 10 s (54 k-points, bands at 4 k-points) to 16 s (24 k-points, bands at 46 k-points) on 16 vCPUs, summing to 53 s.", "Our DFT code, HSE06 single point with band energies (44 atoms, 30 k-points, bands at 2 k-points): 2.8 min on 32 vCPUs (Intel Xeon).", "Our DFT code, r²SCAN DFPT Γ-point phonons, permittivity and Born charges with their ground state (44 atoms, 36 k-points, further k-points of its own for the field's response): 2.4 min on 16 vCPUs (Intel Xeon).", "pydefect, finite-size charge corrections, 14 runs: 2 to 4 s each on 4 vCPUs, summing to 42 s.", "Its runs, timed or not, include those on the perfect crystal, and the semilocal search for the defect's structures."]}}